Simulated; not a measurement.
{"formula": "Gd5Mo2O12", "space_group": "P1", "property": "electric field gradients and quadrupole couplings", "method": {"name": "r²SCAN+U (U = 2.7 eV on Mo)", "program": "dft", "known_error": "In our tests on 74 crystals, none a known magnet or with a U, 83 quadrupole couplings lay typically 10% from the measured ones, but small ones can be far off, and in four salts with nearly degenerate d orbitals Fe's Mössbauer splittings were mostly 1.6 to 3 times too large."}, "notes": ["The gradients are for atoms at rest. Vzz is the tensor's principal value of largest size. A coupling is the size of eQVzz/h, for the isotope's tabulated quadrupole moment Q (Stone, IAEA, INDC(NDS)-0833, 2021). A site's number counts its element's sites in the structure's order.", "Spin–orbit coupling is left out, which can move the gradients at and beside Gd. In our tests it moved some heavy elements' by next to nothing, and Bi's in Bi₂Se₃ by over half.", "The gradients are those of the magnetic state, whose order, uneven filling of the orbitals or slight distortion can give a site a gradient or an asymmetry that the structure's symmetry forbids. Where it makes a site's atoms differ, the largest is given. An NQR line leaves out the hyperfine field of that order, which would split it.", "The remaining notes are on the crystal's structure and ground state.", "The gap in r²SCAN+U may be too narrow, but a U on Mo or W can also open a gap in a crystal that is really a metal.", "r²SCAN+U can choose the wrong magnetic order, or give one to a crystal that really has none.", "With a U, an order of the d orbitals can distort a crystal far more than it really does."], "caution": "Some of these results are doubtful; see the notes after them.", "structure": {"cell": {"a": 5.845, "b": 6.864, "c": 7.565, "alpha": 106.05, "beta": 90.11, "gamma": 115.11}, "sites": [["Gd", "1a", 0, 0, 0], ["Gd", "1a", 0.0005, 0.9864, 0.4656], ["Gd", "1a", 0.3074, 0.6113, 0.1365], ["Gd", "1a", 0.6128, 0.2226, 0.2793], ["Gd", "1a", 0.6225, 0.2349, 0.8144], ["Mo", "1a", 0.0944, 0.6101, 0.6397], ["Mo", "1a", 0.5468, 0.6109, 0.6338], ["O", "1a", 0.2115, 0.9195, 0.2139], ["O", "1a", 0.214, 0.9248, 0.7174], ["O", "1a", 0.3116, 0.6107, 0.8372], ["O", "1a", 0.3201, 0.6096, 0.4409], ["O", "1a", 0.4036, 0.2975, 0.06], ["O", "1a", 0.4081, 0.2777, 0.5603], ["O", "1a", 0.7171, 0.9235, 0.2169], ["O", "1a", 0.7402, 0.9443, 0.7242], ["O", "1a", 0.8172, 0.6109, 0.8151], ["O", "1a", 0.8228, 0.6109, 0.4552], ["O", "1a", 0.8991, 0.2955, 0.5571], ["O", "1a", 0.9042, 0.3044, 0.0663]], "relaxed_in": "r²SCAN+U (U = 2.7 eV on Mo)", "starting_structure": "a guess, made by putting other elements into another crystal's structure, and relaxing or resizing it with learned potentials"}, "values": {"sites": {"Gd1": {"Vzz_1e21_V_per_m2": 6.12, "asymmetry": 0.95, "isotope": "155Gd", "quadrupole_coupling_size_MHz": 188, "highest_NQR_line_MHz": 107}, "Gd2": {"Vzz_1e21_V_per_m2": -5.1, "asymmetry": 0.89, "isotope": "155Gd", "quadrupole_coupling_size_MHz": 157, "highest_NQR_line_MHz": 88.1}, "Gd3": {"Vzz_1e21_V_per_m2": 15.0, "asymmetry": 0.7, "isotope": "155Gd", "quadrupole_coupling_size_MHz": 462, "highest_NQR_line_MHz": 249}, "Gd4": {"Vzz_1e21_V_per_m2": -7.02, "asymmetry": 0.44, "isotope": "155Gd", "quadrupole_coupling_size_MHz": 215, "highest_NQR_line_MHz": 111}, "Gd5": {"Vzz_1e21_V_per_m2": 6.53, "asymmetry": 0.09, "isotope": "155Gd", "quadrupole_coupling_size_MHz": 200, "highest_NQR_line_MHz": 100}, "Mo1": {"Vzz_1e21_V_per_m2": 2.92, "asymmetry": 0.61, "isotope": "95Mo", "quadrupole_coupling_size_MHz": 1.55, "highest_NQR_line_MHz": 0.439}, "Mo2": {"Vzz_1e21_V_per_m2": 11.2, "asymmetry": 0.39, "isotope": "95Mo", "quadrupole_coupling_size_MHz": 5.97, "highest_NQR_line_MHz": 1.74}, "O1": {"Vzz_1e21_V_per_m2": -0.95, "asymmetry": 0.3, "Vzz_axis": "at 24° to its shortest bond (to Gd)", "isotope": "17O", "quadrupole_coupling_size_MHz": 0.59, "highest_NQR_line_MHz": 0.174}, "O2": {"Vzz_1e21_V_per_m2": -2.33, "asymmetry": 0.11, "Vzz_axis": "at 46° to its shortest bond (to Mo)", "isotope": "17O", "quadrupole_coupling_size_MHz": 1.44, "highest_NQR_line_MHz": 0.432}, "O3": {"Vzz_1e21_V_per_m2": -3.42, "asymmetry": 0.9, "Vzz_axis": "at 90° to its shortest bond (to Mo)", "isotope": "17O", "quadrupole_coupling_size_MHz": 2.12, "highest_NQR_line_MHz": 0.57}, "O4": {"Vzz_1e21_V_per_m2": 2.56, "asymmetry": 0.2, "Vzz_axis": "at 64° to its shortest bond (to Mo)", "isotope": "17O", "quadrupole_coupling_size_MHz": 1.59, "highest_NQR_line_MHz": 0.472}, "O5": {"Vzz_1e21_V_per_m2": -0.89, "asymmetry": 0.33, "Vzz_axis": "at 64° to its shortest bond (to Gd)", "isotope": "17O", "quadrupole_coupling_size_MHz": 0.552, "highest_NQR_line_MHz": 0.162}, "O6": {"Vzz_1e21_V_per_m2": -3.27, "asymmetry": 0.38, "Vzz_axis": "at 89° to its shortest bond (to Mo)", "isotope": "17O", "quadrupole_coupling_size_MHz": 2.03, "highest_NQR_line_MHz": 0.592}, "O7": {"Vzz_1e21_V_per_m2": -0.92, "asymmetry": 0.24, "Vzz_axis": "at 24° to its shortest bond (to Gd)", "isotope": "17O", "quadrupole_coupling_size_MHz": 0.567, "highest_NQR_line_MHz": 0.168}, "O8": {"Vzz_1e21_V_per_m2": -2.99, "asymmetry": 0.41, "Vzz_axis": "at 90° to its shortest bond (to Mo)", "isotope": "17O", "quadrupole_coupling_size_MHz": 1.85, "highest_NQR_line_MHz": 0.539}, "O9": {"Vzz_1e21_V_per_m2": 2.71, "asymmetry": 0.37, "Vzz_axis": "at 49° to its shortest bond (to Mo)", "isotope": "17O", "quadrupole_coupling_size_MHz": 1.68, "highest_NQR_line_MHz": 0.49}, "O10": {"Vzz_1e21_V_per_m2": 3.15, "asymmetry": 0.82, "Vzz_axis": "along a", "isotope": "17O", "quadrupole_coupling_size_MHz": 1.95, "highest_NQR_line_MHz": 0.531}, "O11": {"Vzz_1e21_V_per_m2": -2.29, "asymmetry": 0.25, "Vzz_axis": "at 47° to its shortest bond (to Mo)", "isotope": "17O", "quadrupole_coupling_size_MHz": 1.42, "highest_NQR_line_MHz": 0.419}, "O12": {"Vzz_1e21_V_per_m2": -0.89, "asymmetry": 0.44, "Vzz_axis": "at 25° to its shortest bond (to Gd)", "isotope": "17O", "quadrupole_coupling_size_MHz": 0.551, "highest_NQR_line_MHz": 0.16}}}, "ground_state": {"method": "r²SCAN+U", "program": "dft", "energy_above_hull_meV_per_atom": 0, "magnetic_order": "ferrimagnetic", "kind_of_order_is_decided_in_this_method": false}, "notes_on_the_results": {"notes": ["By Löwdin's projections, O10's p orbital along the axis of Vzz holds 1.63 electrons, and the two across it 1.68 each on average; O3's p orbital along the axis of Vzz holds 1.71 electrons, and the two across it 1.61 each on average; O6's p orbital along the axis of Vzz holds 1.71 electrons, and the two across it 1.63 each on average. These counts move charge from anions to cations, so they compare only between sites with like neighbours, and to about 0.03 electron. In our tests an imbalance of under 0.2 electron followed the gradient poorly.", "The gradient at Gd1, Gd2, Gd3, Gd4 and Gd5 is less sure than the known error says: in our tests on three metals, Gd's was 0.4 to 1.6 times the measured one.", "Where the asymmetry is near 1, Vzz's sign and axis say little.", "The remaining notes are on the crystal's structure and ground state.", "The crystal's structure is within 0.1 Å of space group C2.", "The crystal's relaxation began in space group C2/m with 19 atoms in the primitive cell, and didn't keep that symmetry.", "The magnetic order is undecided, since the lowest states are too close to rank with confidence.", "Against the structure on which the magnetic orders were first compared, the lowest one's relaxation strains the crystal by up to 3.3% and shifts atoms by up to 0.13 Å.", "The electrons with a U may settle in several states, and this is the lowest that a search found in this cell.", "A U works against bonds between atoms of Mo or W, and favours moments in their place: in our tests with r²SCAN, it removed the pairs of MoO₂'s measured structure, and took the real La₂Mo₂O₇ from 9 to 67 meV per atom above the hull. Here such atoms have moments and lie near enough to bond, so those moments, the structure and any gap may be false."]}, "run_times": {"this_property": ["r²SCAN+U single point with electric field gradients (19 atoms, 144 k-points, spin-polarised): 2.3 min on 16 vCPUs (AMD EPYC).", "r²SCAN+U single point (19 atoms, 144 k-points, spin-polarised): 3.4 min on 16 vCPUs (AMD EPYC).", "Together these used 91 vCPU-minutes."]}}